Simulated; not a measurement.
{"fragment": "CNH", "formula": "CHN", "face": "TiN(100)", "about": "Part of a network of reactions for the thermal atomic layer deposition of TiN on itself. The slab was cut from the crystal at rev-vdW-DF2's lattice (a = 4.230 Å), and is 6.4 Å thick, with its lowest 50% of atoms held and N and Ti outermost. In rev-vdW-DF2 it had the lowest surface energy of 6 endings with the film's own formula, of 6 low-index faces that aren't polar, each in its smallest cell. In rev-vdW-DF2's tests of this slab with Cl, CO and an adatom, a finer k-mesh than the energies' moved an energy of adsorption by up to 0.03 eV (1.4%), a wider cell (where the site was the same) by 0.010 eV (0.5%), and more held layers by 0.12 eV (6.2%), where the percentages are of those energies' mean size. Its low work function can bring the program's warning of density in the vacuum, but 7.5 Å more vacuum moved the energies of NH₃, NH₂ and Br by under 0.001 eV (0.1% of their binding). Vibrations are taken on a rigid slab, so by the reduced mass the stretch of a bond to one of its N, other than H's, can be a quarter or more too low.", "method": "Plane-wave PAW DFT. rev-vdW-DF2 made the structures and vibrations, from starts that learned potentials proposed, and r²SCAN+rVV10, optB88-vdW and RPBE are single points on those structures. optB88-vdW is close kin to rev-vdW-DF2, so their agreement shows little, and RPBE has no dispersion, so it binds large fragments too weakly. A star marks what is adsorbed. Each fragment is alone in its cell on a clean face, where a film that grows is crowded and rough. Energies are electronic, with no zero-point energy unless they say so. The slab is Ti48N48, with its lowest 48 atoms held, in a cell of 1.07 nm² by 25 Å, with a dipole correction. Its k-mesh is 2×2 shifted for structures and 3×3 for energies, which are extrapolated from a Gaussian smearing of 0.2 eV. Each energy had a search for lower electronic states. rev-vdW-DF2's also tested for a magnet, and the other methods have spin only where it found one. Free molecules and solids were relaxed in rev-vdW-DF2 too, in cells and meshes of their own, and each method has one cutoff for them and the slab. Atoms count as bonded within 1.22 times the sum of their covalent radii plus 0.1 Å, and hollows of different stacking aren't told apart. Wavenumbers are with the slab held still, so by the reduced mass the stretch of a bond to one of its atoms is too low, by up to about half where that atom is much the lighter.", "search": "The learned potential PET-MAD relaxed 40 starts, which were made by docking it at random sites. It then tried 16 changes to the lowest. Another learned potential relaxed 96 more starts. DFT relaxed 4 of the proposed structures.", "known_errors": ["Against 9 binding energies of H, O and small molecules on Ru, Rh and Ir, derived from measurements, the mean absolute error was 0.33 eV (29% of the mean size) in rev-vdW-DF2, 0.49 (43%) in r²SCAN+rVV10, 0.33 (29%) in optB88-vdW and 0.29 (25%) in RPBE. In rev-vdW-DF2, all of them were too strong. RPBE's error is mostly that of NH₃ and two alkanes, which it binds too weakly or not at all. In rev-vdW-DF2, 7 differences between them of over 0.2 eV (0.61 on average) were 25% off, and 100% had the right sign. So rev-vdW-DF2 missed our pass mark (0.2 eV and 25%, with differences under 50% off and 85% right in sign). Trends between faces are barely tested. No measured case had a halogen, a precursor or a large ligand, or was on Mo or a compound.", "A random 75 early fragments were searched again, about three times as hard and from another seed. In rev-vdW-DF2 that found a state over 0.1 eV lower (3% of a mean formation energy) in 6 of them, by at most 0.8 eV. The larger ones among them had had about 50 to 65 starts on PET-MAD, where later ones have 112."], "formation_energy_eV": {"reaction": "CH4(g) + NH3(g) → CNH* + 3 H2(g)", "rev-vdW-DF2": 2.77, "r²SCAN+rVV10": 2.98, "optB88-vdW": 2.72, "RPBE": 3.47, "range": "0.75 eV, 25% of their mean size (0.26 eV without RPBE)", "signs": "agree"}, "in_rev-vdW-DF2": {"bonded": "C to 1 N and 2 Ti; N to 1 Ti", "bonds_to_the_slab_Å": {"C1–N(s)": [1.4], "C1–Ti(s)": [2.12, 2.36], "N2–Ti(s)": [2.25]}, "own_bonds_Å": {"C1–N2": 1.33, "N2–H3": 1.03}, "bader_charge_e": -0.32, "bader_charges_e": {"C1": 0.51, "N2": -1.17, "H3": 0.34}, "work_function_eV": {"clean": 3.17, "with_it": 3.4}, "d_band_centre_of_the_bonded_atoms_when_clean_eV": 0.79, "largest_move_of_a_slab_atom_Å": 0.16, "wavenumbers_cm-1": "190 244 416 505 680 803 1187 1338 3365", "poses_and_their_eV_above_it_on_the_structures_mesh": [["C to 1 N and 2 Ti; N to 1 Ti", 0.0], ["C to 2 Ti; N to 1 Ti", 0.03], ["C to 1 N and 3 Ti; N to 1 Ti", 0.07], ["C to 1 Ti", 0.16]], "structure_Å": "C1 0.00 0.00 1.24; N2 0.78 -0.77 1.99; H3 0.25 -1.19 2.76; Ti(s) -1.66 0.06 -0.07; Ti(s) 1.00 -1.71 -0.04; N(s) 0.58 0.50 0.06"}, "run_times": ["a search for a fragment's poses with the learned potential PET-MAD (99 atoms): 130 s on 16 vCPUs (AMD EPYC).", "relaxations with a learned potential, and not DFT (99 atoms): 12 s on one shared H100.", "rev-vdW-DF2 relaxation of a slab, 5 runs (96 to 99 atoms): 72 to 302 s each on 16 vCPUs (Intel Xeon).", "rev-vdW-DF2 single point on a slab, with a search for lower electronic states, 4 runs (96 to 99 atoms): 53 to 591 s each on 16 vCPUs (AMD EPYC, Intel Xeon).", "r²SCAN+rVV10 single point on a slab, with a search for lower electronic states, 2 runs (96 to 99 atoms): 141 to 252 s each on 16 vCPUs (AMD EPYC, Intel Xeon).", "optB88-vdW single point on a slab, with a search for lower electronic states, 2 runs (96 to 99 atoms): 53 to 60 s each on 16 vCPUs (AMD EPYC).", "RPBE single point on a slab, with a search for lower electronic states, 2 runs (96 to 99 atoms): 125 to 193 s each on 16 vCPUs (Intel Xeon).", "rev-vdW-DF2 force constants of an adsorbate by finite differences in the DFT code (99 atoms): 324 s on 16 vCPUs (AMD EPYC)."]}